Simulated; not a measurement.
{"material": "amorphous SiO₂/largely crystalline HfO₂ with an oxide layer of 75% Ti and 25% Ho", "family": "dipole layers between amorphous silica and largely crystalline hafnia", "design": {"dopant": "Ho", "codopant": "Ti", "share": 75}, "added_cations_1e14_per_cm2": {"Ho": 1.81, "Ti": 5.44}, "method": "Learned potentials made this structure. NEP89 quenched the two films, and PET-MAD relaxed them, and then, with every mass set to 25 u, melted the middle of the stack at 5000 K, held it at 3200 K for 4.5 ps, cooled it to 1400 K in 9 ps and then to 100 K, and relaxed it. r²SCAN in our DFT code at 500 eV (PAW, Γ point, dipole correction) then relaxed it for up to 12 steps, towards 0.12 eV/Å. Atoms tagged 0 stayed where the potentials put them, and those tagged 2 moved as one body. The undoped stacks' and crystalline oxides' values were calculated beforehand in our DFT code, with the same PAW files. A threshold shift is the vacuum step of a blank, which is the same stack with a layer of HfO₂, less this stack's. The learned potential is poor for open 4f shells, so it melted Y in place of Ho, and only the DFT relaxation tells the two apart. There Ho is trivalent, with its 4f electrons held in the core, so their levels are left out of the gap.", "check_against_measurements": "This method missed its check: for six elements, differences between mean shifts were 0.32 V off, where 0.25 was allowed and predicting no change gives 0.44. That supports a large change's direction, and not its size. The other quantities are unchecked. No measured shift was compared for Ho. Measured with Ti alone, in other stacks: about +0.25 V for 1 nm of its oxide (Maeng et al., Applied Physics Letters 96, 082905, 2010).", "limits": "There is no silicon channel, gate metal or fixed charge, and the layer was put at the interface by hand. The potentials have no explicit long-range electrostatics. PET-MAD's energies favour large dipoles more than r²SCAN's do, so it probably exaggerates differences between layers. The slab's free faces can set its gap. The melt's height is fixed by an assumed volume for each oxide, which the added thickness mostly repeats.", "note": "This is one small glass. Its step scatters from glass to glass by 0.6 to 1.2 V, depending on the layer, so only the mean of many is a prediction. A state's shares are as our DFT code divides it among the atoms, and another division would give other shares.", "caution": "Some of these results are doubtful; see the notes after them.", "zero_of_the_shifts": "The blank only adds HfO₂ to HfO₂, which should shift nothing, yet its vacuum step lies 0.26 ± 0.05 V from that of the stack with no layer, for an unknown cause. So the zero of these shifts is unsure by about that much, and those from the blank were mostly more negative than the measured ones. This layer's mean shift is negative from the blank and positive from the stack with no layer, so the calculation doesn't show which way it moves a threshold.", "threshold_shift_of_all_cells_V": {"mean": -0.212, "standard_error": 0.063, "cells": 127, "mean_from_the_stack_with_no_layer": 0.057}, "r2SCAN": {"vacuum_step_hafnia_less_silica_eV": -0.751, "slab_gap_eV": 2.839, "highest_filled_state_shares": {"O": 0.95, "Si": 0.02, "Hf": 0.02, "Ho": 0.01, "Ti": 0.01}, "lowest_empty_state_shares": {"O": 0.2, "Si": 0.01, "Hf": 0.01, "Ho": 0.0, "Ti": 0.78}, "threshold_shift_V": -1.103, "largest_force_left_eV_per_angstrom": 0.119, "dopants": {"Ho": {"effective_coordination_number": 6.45, "oxygen_bond_angstrom": 2.293, "share_of_its_oxygens_on_Si": 0.33, "share_of_its_oxygens_on_Hf": 0.58}, "Ti": {"effective_coordination_number": 4.7, "oxygen_bond_angstrom": 1.898, "share_of_its_oxygens_on_Si": 0.37, "share_of_its_oxygens_on_Hf": 0.56}}, "Si_O_Si_bridges": 42, "oxygens_on_one_Si": 12, "O_O_bonds": 0}, "structure_from_the_learned_potentials": {"cell_angstrom": [10.5, 10.5, 29.0], "elements": "O O O O O O O O O O Si O O Si O Si O Si Si Si O O Si O Si Si O O O O O O O O O Si Si Si Si O O O O Si Si Si Si O O O O O O Si O Si Si Si O Si Si O O O Si O O O O O O O Hf O O Hf O O O Hf Hf O Hf O Hf Hf Hf Hf O Hf O O Hf O O O Hf Hf Hf O O O O O O O O O O O O Hf Hf O Hf Hf O O O Hf O O Hf O O O O O Hf O O O O O O Hf O O Hf O O O O Hf Ho O Ho Ti O O Ti O O Ti O Ti O O O O Ti O Ti O O O O", "tags": "00000010100110011001011100111000000101111111001101010010101110101011111111121122221111221121212211222221111222121122121111112121212212212211222211111111111111111111111", "positions_angstrom": [[5.554, 1.892, 6.378], [6.562, 4.452, 5.87], [10.26, 9.547, 7.816], [0.335, 1.472, 8.935], [4.855, 10.169, 7.743], [3.696, 0.195, 5.402], [2.67, 5.633, 9.309], [0.95, 10.071, 5.489], [2.318, 9.345, 12.27], [6.982, 8.707, 7.844], [5.445, 3.518, 6.673], [3.813, 7.565, 13.592], [4.072, 1.248, 11.927], [2.313, 3.588, 6.306], [0.058, 5.784, 8.081], [3.321, 7.155, 9.434], [7.878, 1.976, 15.389], [0.138, 5.9, 6.467], [1.889, 1.726, 8.538], [3.615, 8.455, 12.271], [4.656, 7.613, 8.648], [1.842, 7.782, 8.973], [0.107, 10.379, 14.898], [7.652, 3.76, 10.134], [2.177, 0.62, 5.862], [10.296, 10.442, 9.144], [8.394, 7.08, 10.615], [1.397, 1.271, 11.966], [8.373, 9.75, 12.192], [8.821, 9.131, 5.785], [3.919, 3.954, 6.215], [5.776, 3.847, 8.263], [0.394, 7.495, 6.117], [2.238, 0.575, 7.471], [6.264, 9.827, 5.602], [5.412, 0.517, 12.36], [7.304, 8.705, 6.23], [2.754, 2.035, 11.487], [1.127, 6.286, 9.212], [8.685, 3.46, 17.6], [8.744, 0.158, 9.7], [6.197, 5.893, 10.005], [6.467, 7.15, 12.314], [2.434, 3.649, 13.853], [7.601, 5.665, 6.313], [6.919, 4.729, 9.067], [8.128, 0.514, 11.168], [5.866, 1.014, 13.826], [7.612, 5.646, 7.935], [3.665, 7.539, 10.963], [9.173, 5.46, 5.866], [6.955, 8.996, 14.275], [2.057, 3.175, 7.854], [10.387, 9.056, 6.273], [0.499, 9.787, 10.481], [5.102, 0.3, 6.259], [6.757, 7.249, 10.715], [5.566, 8.991, 8.609], [9.07, 4.764, 12.007], [1.02, 10.216, 11.957], [8.072, 3.466, 11.719], [7.103, 7.134, 5.776], [6.197, 8.704, 10.138], [1.957, 2.213, 5.44], [9.493, 6.261, 11.479], [1.336, 4.87, 5.956], [4.936, 9.433, 12.48], [6.509, 0.735, 11.185], [5.807, 6.452, 15.043], [0.35, 6.169, 10.616], [2.785, 1.864, 9.867], [0.112, 9.918, 13.289], [4.279, 5.391, 16.201], [8.504, 1.695, 19.987], [0.657, 6.976, 15.714], [1.427, 7.288, 22.065], [1.423, 9.741, 15.616], [0.056, 1.735, 17.781], [8.427, 5.922, 23.541], [10.178, 4.623, 23.17], [4.93, 2.039, 22.068], [4.93, 5.919, 23.537], [9.952, 5.511, 19.502], [5.215, 1.738, 16.094], [1.644, 3.032, 18.13], [8.816, 8.236, 18.315], [6.676, 9.872, 23.167], [6.68, 4.626, 23.168], [0.992, 4.427, 13.859], [4.768, 8.234, 17.851], [6.676, 8.399, 21.775], [8.246, 6.214, 17.712], [1.426, 2.037, 22.07], [0.221, 7.117, 18.554], [1.426, 8.728, 23.59], [8.425, 0.67, 23.545], [6.74, 0.052, 19.567], [10.348, 0.4, 19.395], [10.175, 9.873, 23.168], [3.178, 3.148, 21.784], [10.178, 3.149, 21.782], [8.424, 8.728, 23.587], [4.931, 3.479, 23.595], [4.905, 9.379, 16.114], [1.525, 1.786, 19.888], [2.619, 2.201, 14.566], [6.079, 3.98, 18.844], [4.924, 0.67, 23.54], [10.178, 8.399, 21.778], [3.177, 8.4, 21.778], [4.933, 9.694, 19.377], [8.427, 7.287, 22.063], [1.39, 8.139, 17.143], [6.141, 4.18, 15.884], [4.926, 7.287, 22.064], [3.178, 4.623, 23.17], [8.292, 4.493, 19.971], [1.428, 5.918, 23.539], [5.165, 7.138, 19.823], [6.645, 5.903, 19.346], [1.354, 9.738, 19.907], [2.933, 9.251, 17.945], [10.226, 5.762, 14.549], [3.098, 1.429, 17.805], [8.428, 3.48, 23.595], [8.604, 9.703, 19.711], [10.175, 5.87, 21.583], [10.272, 9.472, 17.737], [8.428, 2.036, 22.07], [1.01, 4.421, 19.344], [1.427, 3.477, 23.598], [3.17, 0.621, 21.584], [9.167, 9.626, 15.215], [3.177, 5.872, 21.584], [10.173, 0.621, 21.585], [3.067, 0.18, 19.518], [4.927, 8.727, 23.591], [6.674, 0.621, 21.584], [4.927, 2.521, 17.96], [8.362, 7.093, 19.974], [1.424, 0.668, 23.542], [6.679, 5.871, 21.58], [6.68, 3.15, 21.781], [3.176, 9.874, 23.168], [3.343, 0.534, 15.721], [6.972, 9.04, 17.824], [6.81, 10.49, 15.959], [7.471, 5.735, 16.02], [3.548, 3.979, 17.526], [10.451, 1.445, 15.101], [8.65, 8.668, 13.675], [2.76, 3.465, 12.217], [5.781, 6.358, 17.469], [7.75, 3.033, 18.963], [3.241, 6.977, 16.968], [6.498, 2.744, 14.66], [6.996, 3.443, 12.942], [6.791, 1.392, 18.088], [8.384, 6.955, 14.998], [8.746, 1.965, 11.659], [5.647, 7.726, 13.838], [4.821, 1.709, 19.862], [9.792, 2.79, 16.213], [9.773, 7.084, 12.882], [0.705, 3.846, 16.513], [8.854, 4.515, 15.353], [3.488, 4.672, 14.568]]}, "structure_after_r2SCAN": {"cell_angstrom": [10.5, 10.5, 29.0], "elements": "O O O O O O O O O O Si O O Si O Si O Si Si Si O O Si O Si Si O O O O O O O O O Si Si Si Si O O O O Si Si Si Si O O O O O O Si O Si Si Si O Si Si O O O Si O O O O O O O Hf O O Hf O O O Hf Hf O Hf O Hf Hf Hf Hf O Hf O O Hf O O O Hf Hf Hf O O O O O O O O O O O O Hf Hf O Hf Hf O O O Hf O O Hf O O O O O Hf O O O O O O Hf O O Hf O O O O Hf Ho O Ho Ti O O Ti O O Ti O Ti O O O O Ti O Ti O O O O", "tags": "00000010100110011001011100111000000101111111001101010010101110101011111111121122221111221121212211222221111222121122121111112121212212212211222211111111111111111111111", "positions_angstrom": [[5.554, 1.892, 6.378], [6.562, 4.452, 5.87], [10.26, 9.547, 7.816], [0.335, 1.472, 8.935], [4.855, 10.169, 7.743], [3.696, 0.195, 5.402], [2.68, 5.624, 9.284], [0.95, 10.071, 5.489], [2.43, 9.38, 12.154], [6.982, 8.707, 7.844], [5.445, 3.518, 6.673], [3.882, 7.666, 13.636], [4.176, 1.307, 11.898], [2.313, 3.588, 6.306], [0.058, 5.784, 8.081], [3.337, 7.14, 9.443], [8.041, 2.174, 15.17], [0.138, 5.9, 6.467], [1.889, 1.726, 8.538], [3.699, 8.448, 12.253], [4.656, 7.613, 8.648], [1.868, 7.785, 8.976], [0.248, 10.602, 14.733], [7.7, 3.727, 10.049], [2.177, 0.62, 5.862], [10.296, 10.442, 9.144], [8.406, 7.096, 10.66], [1.505, 1.306, 11.916], [8.543, 9.784, 12.034], [8.821, 9.131, 5.785], [3.919, 3.954, 6.215], [5.776, 3.847, 8.263], [0.394, 7.495, 6.117], [2.238, 0.575, 7.471], [6.264, 9.827, 5.602], [5.517, 0.541, 12.242], [7.304, 8.705, 6.23], [2.861, 2.058, 11.406], [1.147, 6.291, 9.193], [8.875, 3.714, 17.294], [8.748, 0.193, 9.607], [6.233, 5.888, 10.029], [6.399, 7.273, 12.305], [2.648, 3.803, 13.648], [7.601, 5.665, 6.313], [6.919, 4.729, 9.067], [8.18, 0.548, 11.079], [6.107, 1.047, 13.647], [7.612, 5.646, 7.935], [3.696, 7.48, 10.981], [9.173, 5.46, 5.866], [7.247, 9.088, 14.049], [2.057, 3.175, 7.854], [10.387, 9.056, 6.273], [0.536, 9.796, 10.442], [5.102, 0.3, 6.259], [6.762, 7.267, 10.745], [5.566, 8.991, 8.609], [9.141, 4.744, 11.904], [1.138, 10.249, 11.864], [8.124, 3.489, 11.624], [7.103, 7.134, 5.776], [6.202, 8.714, 10.122], [1.957, 2.213, 5.44], [9.535, 6.261, 11.466], [1.336, 4.87, 5.956], [4.989, 9.491, 12.436], [6.564, 0.732, 11.031], [6.109, 6.488, 14.786], [0.386, 6.199, 10.596], [2.867, 1.803, 9.805], [0.223, 9.944, 13.185], [4.481, 5.625, 15.925], [8.789, 1.932, 19.624], [0.994, 7.259, 15.537], [1.703, 7.556, 21.689], [1.608, 10.022, 15.392], [0.253, 1.991, 17.37], [8.703, 6.191, 23.164], [10.453, 4.891, 22.793], [5.206, 2.307, 21.692], [5.206, 6.188, 23.161], [10.173, 5.774, 19.129], [5.435, 1.751, 15.828], [1.843, 3.31, 17.697], [9.07, 8.486, 17.939], [6.951, 10.14, 22.791], [6.956, 4.895, 22.792], [1.242, 4.644, 13.589], [5.07, 8.434, 17.591], [6.952, 8.668, 21.399], [8.574, 6.344, 17.519], [1.702, 2.306, 21.693], [0.484, 7.429, 18.301], [1.702, 8.996, 23.214], [8.701, 0.938, 23.168], [7.013, 0.3, 19.208], [10.624, 0.646, 19.018], [10.451, 10.142, 22.792], [3.454, 3.417, 21.407], [10.454, 3.418, 21.405], [8.7, 8.997, 23.211], [5.207, 3.748, 23.218], [5.226, 9.285, 15.559], [1.768, 2.052, 19.477], [2.811, 2.389, 14.438], [6.308, 4.236, 18.589], [5.2, 0.938, 23.163], [10.453, 8.667, 21.402], [3.453, 8.669, 21.401], [5.195, 9.949, 19.066], [8.703, 7.556, 21.686], [1.702, 8.439, 16.946], [6.153, 4.183, 15.84], [5.202, 7.556, 21.687], [3.454, 4.891, 22.794], [8.554, 4.726, 19.691], [1.704, 6.187, 23.162], [5.424, 7.393, 19.455], [6.928, 6.118, 19.055], [1.684, 9.968, 19.402], [3.347, 9.665, 17.404], [10.574, 5.844, 14.575], [3.336, 1.742, 17.423], [8.704, 3.748, 23.218], [8.875, 9.952, 19.326], [10.45, 6.139, 21.206], [10.518, 9.741, 17.406], [8.703, 2.305, 21.693], [1.214, 4.664, 18.917], [1.703, 3.745, 23.221], [3.446, 0.89, 21.207], [9.308, 9.885, 15.096], [3.453, 6.14, 21.207], [10.449, 0.889, 21.208], [3.375, 0.504, 19.123], [5.203, 8.996, 23.215], [6.95, 0.89, 21.207], [5.185, 2.83, 17.554], [8.606, 7.381, 19.626], [1.7, 0.937, 23.166], [6.955, 6.14, 21.204], [6.956, 3.418, 21.404], [3.452, 10.143, 22.792], [3.573, 0.627, 15.478], [7.185, 9.284, 17.495], [7.07, 10.62, 15.612], [7.712, 5.956, 15.828], [3.715, 4.26, 17.224], [10.589, 1.686, 14.735], [8.931, 8.778, 13.536], [2.909, 3.53, 12.025], [6.11, 6.586, 17.155], [7.974, 3.279, 18.681], [3.514, 7.201, 16.845], [6.573, 2.865, 14.507], [6.99, 3.532, 12.79], [7.035, 1.666, 17.778], [8.7, 7.246, 15.086], [8.782, 1.983, 11.617], [5.726, 7.992, 13.91], [5.054, 1.997, 19.473], [9.882, 2.988, 15.876], [9.875, 7.07, 12.866], [0.754, 4.214, 16.118], [8.94, 4.704, 15.025], [3.721, 4.83, 14.318]]}, "notes_on_the_results": {"known_limit": "Where our DFT code holds a lanthanide's 4f shell in the core, it uses pslibrary's PAW files with an added f projector. That projector was set by agreement with VASP, so a repeat in VASP isn't wholly independent. "}, "run_times": ["melt and quench of 2 cells with the learned potential PET-MAD, 64 runs (167 atoms): 1,998 to 6,622 s each on 4 vCPUs (AMD EPYC, Intel Xeon).", "r²SCAN relaxation in our DFT code, 128 runs (167 atoms): 124 to 1,223 s each on 16 vCPUs (AMD EPYC, Intel Xeon).", "HSE06 single point in our DFT code, 4 runs (167 atoms): 518 to 1,206 s each on 16 vCPUs (AMD EPYC, Intel Xeon)."]}